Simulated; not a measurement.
{"formula": "CoIrGaAl", "space_group": "P4mm", "property": "magnetocrystalline anisotropy and orbital moments", "method": {"name": "r²SCAN with spin–orbit coupling, in the projected form, by second variation, summed by tetrahedra", "program": "dft", "known_error": "On 20 ferromagnetic metals in our tests, given their measured structures and orders, it had the measured easy direction for 16 and the anisotropy constant within a factor of two for 10, but another order can reverse its sign. r²SCAN has no unique form for spins that can tilt. On 60 random magnets with small cells, in the DFT code but with smearing, older PAW data and coarser k-meshes, the spin–orbit part in its multicollinear form, which we trust less, differed from the projected form's by a median of 21%, and had the other sign for 6. In the projected form, second variation came within 10% of self-consistent runs for 56 of the 58 of those that had both."}, "notes": ["With so heavy an element, second variation can be a third off a self-consistent result.", "The anisotropy is for 0 K, and includes the dipolar energy. We haven't tested the orbital moments against measurements.", "The remaining notes are on the crystal's structure and ground state.", "r²SCAN puts the magnetic metals Cr, Fe and Co too low in energy beside many of their compounds, so one that has been made can seem unstable, most of all where that element is among its competing phases.", "r²SCAN can give a metal moments that are too large, or that the real one lacks, and can choose the wrong order."], "caution": "Some of these results are doubtful; see the notes after them.", "structure": {"cell": {"a": 2.945, "c": 5.806}, "sites": [["Co", "1a", 0, 0, 0], ["Ir", "1a", 0, 0, 0.4984], ["Ga", "1b", 0.5, 0.5, 0.7722], ["Al", "1b", 0.5, 0.5, 0.2374]], "relaxed_in": "r²SCAN", "starting_structure": "a calculated one from the Alexandria database"}, "values": {"anisotropy_constant_MJ_per_m3": 0.021, "anisotropy_energy_meV_per_magnetic_atom": 0.0065, "easy_axis": "c", "direction_is_clear_of_the_k_point_error": false, "spin_magnetisation_T": 0.11, "orbital_moments_μB": {"spins along c": {"Co": 0.023, "Ir": 0.013}, "spins along a": {"Co": 0.021, "Ir": 0.018}}}, "ground_state": {"method": "r²SCAN", "program": "dft", "energy_above_hull_meV_per_atom": 51, "magnetic_order": "ferromagnetic", "kind_of_order_is_decided_in_this_method": false}, "notes_on_the_results": {"notes": ["Spin–orbit coupling is added to the collinear state by second variation. In r²SCAN the spin moments within atomic spheres are Co 0.74, Ir −0.09 μB.", "The easy axis comes out as c. Spins at right angles to it, along a, cost 0.007 meV per magnetic atom more, so K = 0.021 MJ/m³, to within about 0.187 from the k-points and how they are summed. K is too near its error, so which direction is easier isn't settled.", "In meV per magnetic atom, the energy along a less that along c is made of +0.006 from spin–orbit coupling in second variation with smearing, +0.004 from removing the smearing and −0.003 from the dipolar fields between the atoms (without a sample's shape). Half the change in each element's spin–orbit energy is Co +0.009, Ir +0.003, Ga +0.006, Al +0.001. That splits what two elements cause together equally between them, and would add up to the first part if second order were exact. Here the shares add up to +0.020, which is far from it, so they are at best a rough guide to which element causes the anisotropy.", "Orbital moments are means over a site's atoms, projected on orthogonalised (Löwdin) atomic orbitals, in second variation, and positive where parallel to the atom's spin.", "The anisotropy field 2|K|/M would be 0.48 T and the hardness 1.49, but no field, magnetic hardness or energy product is given as a value, since K's sign isn't settled.", "The dipolar part is summed over the spin density of the run without spin–orbit coupling. It leaves out each atom's field on itself, taking an atom to be all the points that lie nearest to it.", "In its projected form, r²SCAN sees the spin density only along the direction that is being tested, so a tilt of the spins away from that direction has no exchange field.", "By the DFT code's own check, second variation's spin–orbit part may be off even in sign, through terms of higher order in the coupling or too coarse a k-mesh.", "The finest k-mesh has 31,941 points. The directions' energies are summed on it by tetrahedra, which have no smearing but converge more slowly with the k-mesh. The density, the spin and orbital moments and the elements' shares have a Gaussian smearing of 0.1 eV. The PAW data and the cutoff, of 627 eV, are the defaults of the DFT code.", "The remaining notes are on the crystal's structure and ground state.", "The magnetic order is undecided, since the lowest states are too close to rank with confidence."]}, "run_times": {"this_property": ["r²SCAN single point (4 atoms, 1,183 k-points, spin-polarised): 52 s on 4 vCPUs (Intel Xeon).", "NumPy and SciPy, dipolar sum over the spin density: 4 s on 4 vCPUs (Intel Xeon).", "r²SCAN single point with force-theorem magnetic anisotropy, continued from the converged state, 2 runs (4 atoms, 1,183 k-points, spin-polarised): 5.5 min (9,464-point k-mesh for the non-self-consistent bands) and 10 min (31,941-point k-mesh for the non-self-consistent bands) on 4 vCPUs (Intel Xeon).", "Together these used 67 vCPU-minutes."]}}